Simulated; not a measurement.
{"formula": "Ca8Mn6Ti2O23", "space_group": "Pmm2", "property": "Bader charges", "method": {"name": "r²SCAN+U (U = 1.7 eV on Mn and 1.4 eV on Ti), with Bader's analysis of the density", "program": "our DFT code", "known_error": "In our tests on over 100 crystals, our DFT code's and VASP's mean charges of an element differed by 0.01 e in the median, and by about 0.3 e at most, in perchlorates, where our DFT code's match a calculation with all the electrons."}, "notes": ["Sites are numbered by element in the order of the structure's list, and are given only where an element's atoms differ by 0.05 e or more.", "A Bader charge is not an oxidation state: in a salt it's usually smaller, and in an alloy it also counts how the atoms share the space.", "Our own script averages the atoms' charges, and gives any maximum of the density on a bond between two like atoms of a non-metal or metalloid to those atoms.", "Electrons between the atoms, as in an electride, count as an atom's unless the density has a maximum there.", "The remaining notes are on the crystal's structure and ground state.", "r²SCAN+U can choose the wrong magnetic order, or give one to a crystal that really has none."], "caution": "The crystal's structure or ground state is in some doubt; see the notes after the results.", "values": {"mean_charges_e": {"Ca": 1.63, "Mn": 1.96, "Ti": 2.33, "O": -1.28}, "charges_of_unlike_sites_e": {"Mn1": 1.96, "Mn2": 2.01, "Mn3": 1.98, "Mn4": 2.01, "Mn5": 2.02, "Mn6": 1.76, "Ti1": 2.37, "Ti2": 2.28, "O1": -1.28, "O2": -1.27, "O3": -1.22, "O4": -1.28, "O5": -1.23, "O6": -1.32, "O7": -1.28, "O8": -1.29, "O9": -1.26, "O10": -1.3, "O11": -1.3, "O12": -1.27, "O13": -1.25, "O14": -1.27, "O15": -1.34}, "mean_basin_volumes_Å3": {"Ca": 11.8, "Mn": 6.9, "Ti": 7.0, "O": 12.3}}, "structure": {"cell": {"a": 7.585, "b": 7.476, "c": 7.624}, "sites": [["Ca", "4i", 0.2344, 0.2421, 0], ["Ca", "4i", 0.235, 0.2431, 0.4849], ["Mn", "1a", 0, 0, 0.2368], ["Mn", "1a", 0, 0, 0.7371], ["Mn", "1b", 0, 0.5, 0.2446], ["Mn", "1b", 0, 0.5, 0.7363], ["Mn", "1c", 0.5, 0, 0.2311], ["Mn", "1d", 0.5, 0.5, 0.2363], ["Ti", "1c", 0.5, 0, 0.7208], ["Ti", "1d", 0.5, 0.5, 0.7471], ["O", "1a", 0, 0, 0.4861], ["O", "1a", 0, 0, 0.9855], ["O", "1b", 0, 0.5, 0.4904], ["O", "1b", 0, 0.5, 0.9912], ["O", "1c", 0.5, 0, 0.4689], ["O", "1c", 0.5, 0, 0.9747], ["O", "1d", 0.5, 0.5, 0.9771], ["O", "2e", 0.2476, 0, 0.7333], ["O", "2e", 0.2495, 0, 0.2262], ["O", "2f", 0.2525, 0.5, 0.2672], ["O", "2f", 0.2485, 0.5, 0.7233], ["O", "2g", 0, 0.2499, 0.2351], ["O", "2g", 0, 0.2492, 0.74], ["O", "2h", 0.5, 0.2503, 0.2339], ["O", "2h", 0.5, 0.2596, 0.6739]], "relaxed_in": "r²SCAN+U (U = 1.7 eV on Mn and 1.4 eV on Ti)", "starting_structure": "a calculated one from the Materials Project"}, "ground_state": {"method": "r²SCAN+U", "program": "our DFT code", "energy_above_hull_meV_per_atom": 76, "magnetic_order": "ferrimagnetic", "kind_of_order_is_decided_in_this_method": false}, "notes_on_the_results": {"notes": ["The remaining notes are on the crystal's structure and ground state.", "The magnetic order is undecided, since the lowest states are too close to rank with confidence.", "The crystal comes out as a metal with its U, which suits insulators: a U favours moments, and an order of charges or orbitals that would open a gap can be missed."]}, "run_times": {"this_property": ["Our DFT code, r²SCAN+U single point with Bader charges (39 atoms, 200 k-points, spin-polarised): 5.2 min on 16 vCPUs (Intel Xeon)."]}}